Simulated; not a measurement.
{"what": "the Si 2p and O 1s XPS lines at a defect", "defect": "a vacancy of O", "place": "4.7 Å into the amorphous SiO₂ from interface 2, Si(110) under SiO₂", "stack": "SiO₂ on Si(110)", "series": ["XPS lines: the O vacancy in a stack of SiO₂ on Si(110), by its depth at interface 2, Si(110) under SiO₂"], "model": "The clean cell has 231 atoms and is 10.9 × 11.5 Å in the plane. It repeats 19 Å of Si and 12 Å of amorphous SiO₂, with no vacuum. In the plane the Si has r²SCAN's lattice constant (a = 5.444 Å). The film is one small, fully bonded network of about 2.3 g/cm³, which stands in for the glass. The channel's atoms with one, two and three bonds to O number 10, 1 and 0 at interface 1, and 10, 0 and 0 at interface 2. The cell is one of 48 networks that were annealed by switching bonds under a model of springs, with six H atoms on chosen sorts of site. The learned potential PET-MAD relaxed the lowest, and r²SCAN chose among eight for a low energy, a clean gap, a small field in the channel and a usual density. The cell was aged until 47 anneals and pushes with PET-MAD proposed nothing that r²SCAN put 0.01 eV lower. r²SCAN then relaxed its atoms and its period. A real interface has many local structures, and this is only one.", "method": "XPS binding energies by ΔSCF in VASP 6.6.1, with plane waves to 420 eV and PAW potentials, in the screened hybrid HSE06, the meta-GGA r²SCAN and the GGA PBEsol, each self-consistent. A binding energy is the total energy with one core electron taken from one atom, less the ground state's, with the atoms held. The valence electrons relax about the hole. The hole is spherical and has no spin, and the other core electrons are frozen, so there are no multiplets, spin–orbit splittings, satellites or widths. The structures were relaxed beforehand in our DFT code's HSE06. The runs have the one k-point (¼, ¼, ¼). The electron leaves the cell, and the hole's periodic images are removed by this study's own solution of Komsa and Pasquarello's model, with the layers' calculated optical permittivities. That leaves a lone hole at its nearest interface, with the thick layer on each side going on for ever, and with any layer of under 8.5 Å between them as it is. No layer has free carriers. The defect has the lowest form that a search found near its site, from starts that were built by rule or proposed by learned potentials. It's named as it was built, and its bonds show what it became. Only a few of the added and near atoms have a hole. Most near ones were picked for a bond to an added atom or for the largest change of their potential in our DFT code, so they aren't typical. Each charge has the spin that a search for lower electronic states found in our DFT code, and keeps it with the hole. Of the charges that stayed at the defect, those given are up to three that HSE06 has lowest as the Fermi level crosses the gap of Si, with the one at its top, and the neutral one of a bare O vacancy. None under −4 was tried, and those over +4 only for some impurities and added protons. The defect's own images are removed by that model too, with static permittivities, and its cell is lined up with the clean stack at the far atoms. The PAW files are H, O and Si_GW. VASP's warning from BRMIX comes once, as a charged cell's run starts from neutral atoms' densities, and is harmless there. Where mixing didn't settle, a run went on by direct minimisation, and any error from FEXCP is that first try's.", "known_errors": "Against measurements, this study's HSE06 values (r²SCAN's at metals) were off on average by 0.32 eV (28.4%) in 55 shifts of atoms at interfaces or defects (with the right sign in 50 of the 51 of 0.3 eV or more), 0.33 eV (12.1%) in 16 shifts between layers (with the right sign in 16 of the 16 of 0.3 eV or more) and 0.42 eV (42% of a typical shift of 1 eV) in 38 lines counted from another element's or from a metal's Fermi level. Our marks are 25% with nine right signs in ten for each of the first two groups, and 0.5 eV for the third. By those, the first misses. Without GeO₂'s values, whose miss led us to change Ge's PAW file, the first group was 0.29 eV (26.6%) off, and the first misses. 49 more measured values have no calculated one. A measured peak's assignment to a bonding is itself often inferred, and some were measured on another shell, as Ga's and Ge's 3d. Of the shifts in the first two groups, Si's 36 were 0.20 eV (10.8%) off; O's 12 were 0.50 eV (32.1%) off. As a test of the frozen core, HSE06's shifts between gas molecules were set against all-electron ΔSCF in PySCF: Si 2p was, on average over 5 shifts, 0.26 eV (12%) too large; O 1s was, on average over 15 shifts, 0.02 eV (1%) off. In r²SCAN, a cell of twice the area moved six shifts in three clean stacks by up to 0.04 eV (4% of a shift of 1 eV), and a 4 × 4 mesh of k-points by up to 0.01. A shift between two layers includes this model's interface dipole. Its error can only be judged from the band offsets, which have the functional's own error too. In our DFT code's HSE06 its barrier for holes from Si into amorphous SiO₂, as a mean over its interfaces, is 0.91 eV (20%) under the median of 4 laboratories' measurements. Over this study's defects the size checks average 0.02, 0.03 and 0.07 eV at charges 0, ±1 and ±2 (about 9, 3 and 6% of the initial-state changes), though far-reaching forms have none. At ±3 and ±4, where few have one, the correction for the defect's images averages 0.4 eV (25%). No higher charge has one, so those are the least sure. ", "conventions": "A shift is positive where the binding energy is higher, and counts from a layer's mean line in the clean stack: Si 2p from that of the Si and O 1s from that of the amorphous SiO₂. A mean line is that of the layer's regular inner atoms, with their mean initial state and the mean screening of up to three of them. A shift's initial-state part is that of the core's Kohn–Sham level in the ground state, and its final-state part is the rest, which comes from how the hole is screened. Each binding energy is calculated as a difference from the same line in a gas, and put on an absolute scale by the measured Si 2p at 107.3 eV in SiH₄ (as given in Ozaki, arXiv:1607.05544, 2016) and O 1s at 539.9 eV in H₂O (as given in Huang, J. Chem. Theory Comput., 20, 7990, 2024). A shift uses no measured value. The valence edge of Si is its bulk's, at the layer's middle in the clean stack, in each functional's own bands, and a crystal's includes spin–orbit coupling. Its distance from this cell's last filled level is our DFT code's, with r²SCAN's for PBEsol. A measurement from the Fermi level is higher by that level's height over the edge. An IAO charge is an atom's charge in our DFT code's intrinsic atomic orbitals, in HSE06, without the hole. Atoms keep their numbers in the clean stack. A depth counts from the plane that divides two layers, which an interface's own atoms can lie on either side of. Both interfaces are Si(110) under SiO₂. Added atoms follow the last. A change is an atom's binding energy with the defect, less its own in the clean stack. Places in Å count from the defect's centre, with z across the layers. A size check is what a cell of twice the area, relaxed again, would add to a line's initial-state part, going by the potential at that atom in our DFT code's HSE06. The values don't include it.", "mean_lines_of_the_clean_stack": [{"line": "Si 2p", "layer": "Si", "inner_atoms": 72, "of_which_a_hole_counts_in_the_mean": 1, "shift_eV": "the zero", "Si 2p binding energy from the valence edge of Si, eV": {"HSE06": 99.14, "r²SCAN": 99.28, "PBEsol": 99.59}, "standard_deviation_of_their_initial_state_shifts_in_PBEsol_eV": 0.04, "slope_of_the_layer's_initial_state_shifts_along_z_in_PBEsol_eV_per_nm": 0.02, "part of the line that is screening by the other layers, in the continuum model, eV": 0.02}, {"line": "Si 2p", "layer": "amorphous SiO₂", "inner_atoms": 17, "of_which_a_hole_counts_in_the_mean": 3, "shift_eV": {"HSE06": 3.9, "r²SCAN": 4.02, "PBEsol": 3.65}, "Si 2p binding energy from the valence edge of Si, eV": {"HSE06": 103.04, "r²SCAN": 103.3, "PBEsol": 103.24}, "standard_deviation_of_their_initial_state_shifts_in_PBEsol_eV": 0.13, "slope_of_the_layer's_initial_state_shifts_along_z_in_PBEsol_eV_per_nm": 0.04, "part of the line that is screening by the other layers, in the continuum model, eV": -0.26}, {"line": "O 1s", "layer": "amorphous SiO₂", "inner_atoms": 34, "of_which_a_hole_counts_in_the_mean": 3, "shift_eV": "the zero", "O 1s binding energy from the valence edge of Si, eV": {"HSE06": 532.06, "r²SCAN": 532.38, "PBEsol": 532.55}, "standard_deviation_of_their_initial_state_shifts_in_PBEsol_eV": 0.11, "slope_of_the_layer's_initial_state_shifts_along_z_in_PBEsol_eV_per_nm": 0.04, "part of the line that is screening by the other layers, in the continuum model, eV": -0.22}], "the_same_atoms_in_the_clean_stack": [{"atom": "Si131", "place": "5.5 Å into the amorphous SiO₂ from interface 2", "bonds_angstrom": {"O203": 1.607, "O230": 1.616, "O165": 1.622, "O178": 1.626}, "iao_charge": 1.83, "Si 2p shift, eV": {"HSE06": 3.86, "r²SCAN": 3.98, "PBEsol": 3.61}, "parts_of_PBEsol's_shift_eV": {"initial_state": 1.26, "final_state": 2.35}}, {"atom": "Si147", "place": "4.0 Å into the amorphous SiO₂ from interface 2", "bonds_angstrom": {"O208": 1.593, "O203": 1.618, "O215": 1.618, "O169": 1.621}, "iao_charge": 1.84, "Si 2p shift, eV": {"HSE06": 3.72, "r²SCAN": 3.84, "PBEsol": 3.47}, "parts_of_PBEsol's_shift_eV": {"initial_state": 1.22, "final_state": 2.25}}, {"atom": "O178", "place": "5.4 Å into the amorphous SiO₂ from interface 2", "bonds_angstrom": {"Si134": 1.614, "Si131": 1.626}, "bond_angles_degrees": [141], "iao_charge": -0.92, "O 1s shift, eV": {"HSE06": 0.18, "r²SCAN": 0.19, "PBEsol": 0.16}, "parts_of_PBEsol's_shift_eV": {"initial_state": 0.18, "final_state": -0.02}}], "with_the_defect": [{"charge": "0", "net_spin_moment_mu_B": 0, "Fermi levels at which our DFT code's HSE06 has it lowest of the charges that stayed at the defect, in eV over the valence edge of Si where that layer comes nearest, in a gap of 1.13 eV": [0.0, 1.13], "place": "4.7 Å into the amorphous SiO₂ from interface 2", "new_bonds_angstrom": {"Si131–Si147": 2.38}, "atoms_with_a_hole": [{"atom": "Si131", "which": "1.4 Å from the defect's centre", "place": "5.4 Å into the amorphous SiO₂ from interface 2", "bonds_angstrom": {"O165": 1.633, "O230": 1.634, "O178": 1.644, "Si147": 2.379}, "iao_charge": 1.37, "Si 2p shift, eV": {"HSE06": 3.14, "r²SCAN": 3.21, "PBEsol": 2.93}, "parts_of_PBEsol's_shift_eV": {"initial_state": 1.02, "final_state": 1.91}, "change_eV": {"HSE06": -0.72, "r²SCAN": -0.77, "PBEsol": -0.67}, "parts_of_PBEsol's_change_eV": {"initial_state": -0.24, "final_state": -0.43}, "size_check_eV": 0.01}, {"atom": "Si147", "which": "1.1 Å from the defect's centre", "place": "4.1 Å into the amorphous SiO₂ from interface 2", "bonds_angstrom": {"O208": 1.611, "O169": 1.635, "O215": 1.64, "Si131": 2.379}, "iao_charge": 1.4, "Si 2p shift, eV": {"HSE06": 3.06, "r²SCAN": 3.13, "PBEsol": 2.85}, "parts_of_PBEsol's_shift_eV": {"initial_state": 1.0, "final_state": 1.85}, "change_eV": {"HSE06": -0.66, "r²SCAN": -0.71, "PBEsol": -0.62}, "parts_of_PBEsol's_change_eV": {"initial_state": -0.22, "final_state": -0.4}, "size_check_eV": 0.01}, {"atom": "O178", "which": "2.6 Å from the defect's centre", "place": "5.4 Å into the amorphous SiO₂ from interface 2", "bonds_angstrom": {"Si134": 1.614, "Si131": 1.644}, "bond_angles_degrees": [137], "iao_charge": -0.92, "O 1s shift, eV": {"HSE06": -0.12, "r²SCAN": -0.12, "PBEsol": -0.12}, "parts_of_PBEsol's_shift_eV": {"initial_state": 0.12, "final_state": -0.24}, "change_eV": {"HSE06": -0.31, "r²SCAN": -0.31, "PBEsol": -0.29}, "parts_of_PBEsol's_change_eV": {"initial_state": -0.05, "final_state": -0.24}, "size_check_eV": 0.01}], "near_atoms_angstrom": {"Si147": [-0.24, 0.96, 0.58], "Si131": [-0.74, -0.99, -0.68], "O208": [1.27, 1.52, 0.67], "O169": [-0.58, 0.67, 2.15], "O165": [-0.16, -0.85, -2.2], "O215": [-1.14, 2.12, -0.15], "O230": [-0.32, -2.49, -0.19], "O178": [-2.38, -0.89, -0.71], "O210": [1.53, 1.14, -2.33], "Si150": [0.16, 0.54, -2.97], "O217": [1.52, -0.92, 2.52], "Si144": [0.37, -0.04, 3.25], "O160": [-1.09, 1.51, -2.71], "Si140": [-1.82, 2.44, -1.6], "Si126": [2.32, 2.72, 0.44], "O187": [-3.38, 0.51, 1.27], "Si134": [-3.58, -0.8, 0.36]}, "PBEsol's initial-state changes of the near atoms' lines, with no hole, eV": {"Si147 2p": -0.22, "Si131 2p": -0.24, "O208 1s": 0.02, "O169 1s": 0.0, "O165 1s": 0.05, "O215 1s": 0.13, "O230 1s": -0.03, "O178 1s": -0.05, "O210 1s": 0.06, "Si150 2p": -0.02, "O217 1s": 0.0, "Si144 2p": -0.02, "O160 1s": -0.02, "Si140 2p": 0.03, "Si126 2p": 0.03, "O187 1s": -0.07, "Si134 2p": -0.08}}], "agreement_of_the_functionals_on_the_changes": {"margin": 0.1, "all methods": {"on_each_atom's_sign": {"agree": 3, "disagree": 0}, "on_each_pair's_order": {"agree": 2, "disagree": 0, "too_close_to_tell": 1}}, "r²SCAN against HSE06": {"on_each_atom's_sign": {"agree": 3, "disagree": 0}, "on_each_pair's_order": {"agree": 2, "disagree": 0, "too_close_to_tell": 1}, "mean_difference": -0.0333, "mean_absolute_difference_as_percent_of_the_mean_size": 5.9, "mean_absolute_difference_in_changes_between_atoms_as_percent_of_their_mean_size": 12.2}, "PBEsol against HSE06": {"on_each_atom's_sign": {"agree": 3, "disagree": 0}, "on_each_pair's_order": {"agree": 2, "disagree": 0, "too_close_to_tell": 1}, "mean_difference": 0.0367, "mean_absolute_difference_as_percent_of_the_mean_size": 6.5, "mean_absolute_difference_in_changes_between_atoms_as_percent_of_their_mean_size": 7.3}}, "median minutes for one hole on 32 CPUs, with each functional starting from the last one's orbitals": {"PBEsol": 3.0, "r²SCAN": 3.7, "HSE06": 12.9}, "run_times": ["single points of the ground state in VASP, in PBEsol, then r²SCAN, then HSE06, 2 runs (230 to 231 atoms): 1,434 to 1,846 s each on 32 vCPUs (AMD EPYC).", "single points with a core hole in VASP, in PBEsol, then r²SCAN, then HSE06, 12 runs (230 to 231 atoms): 803 to 2,402 s each on 32 vCPUs (AMD EPYC, Intel Xeon)."]}